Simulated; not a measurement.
{"formula": "Pb6B10O21", "space_group": "P-1", "property": "point defect", "of": {"defect": "O vacancy", "site": ["O", "2i", 0.3519, 0.4227, 0.2002]}, "method": {"name": "HSE06 supercell at one k-point, with the atoms held where r²SCAN left them after a search in PBEsol, and corrected for its size", "program": "VASP 6.6.1, with our DFT code for the band gap and the permittivities, and pydefect 0.10.1 for the correction", "known_error": "Seven anion vacancies' levels were 0.5 eV from measured ones on average."}, "notes": ["In such a compound of Pb, HSE06's gap may be too wide as well as too narrow, and the levels' depths err with it.", "The remaining notes are on the crystal's structure and ground state.", "The gap in r²SCAN is typically 20 to 30% too narrow, by our tests.", "With spin–orbit coupling a gap in r²SCAN is usually too narrow, so it needn't be nearer the real one than the gap without."], "caution": "Some of these results are doubtful; see the notes after them.", "structure": {"cell": {"a": 6.848, "b": 7.007, "c": 11.185, "alpha": 82.92, "beta": 78.3, "gamma": 61.16}, "sites": [["Pb", "2i", 0.0344, 0.7608, 0.5898], ["Pb", "2i", 0.241, 0.2638, 0.064], ["Pb", "2i", 0.3438, 0.1433, 0.6986], ["B", "2i", 0.1674, 0.5344, 0.2979], ["B", "2i", 0.2179, 0.869, 0.9451], ["B", "2i", 0.2768, 0.8255, 0.2415], ["B", "2i", 0.4444, 0.5672, 0.796], ["B", "2i", 0.4727, 0.3291, 0.4272], ["O", "1a", 0, 0, 0], ["O", "2i", 0.0312, 0.4816, 0.7112], ["O", "2i", 0.1135, 0.7674, 0.2938], ["O", "2i", 0.2328, 0.0375, 0.2379], ["O", "2i", 0.2455, 0.4286, 0.4179], ["O", "2i", 0.2604, 0.6828, 0.8919], ["O", "2i", 0.3519, 0.4227, 0.2002], ["O", "2i", 0.3717, 0.6641, 0.6739], ["O", "2i", 0.3737, 0.9359, 0.9455], ["O", "2i", 0.4475, 0.7778, 0.471], ["O", "2i", 0.4989, 0.6697, 0.2001]], "relaxed_in": "r²SCAN", "starting_structure": "a measured one from the Crystallography Open Database"}, "values": {"host_band_gap_eV": 4.36, "stable_charges": [2, 0], "further_charges_may_be_stable": true, "transition_levels": [{"charges": "+2/0", "above_valence_band_eV": 3.09, "below_conduction_band_eV": 1.27}]}, "ground_state": {"method": "r²SCAN", "program": "our DFT code", "energy_above_hull_meV_per_atom": 1, "magnetic_order": "none"}, "notes_on_the_results": {"notes": ["Charges from +2 to 0 were calculated, in a supercell of 111 atoms whose images lie 11.9 Å apart. There, at one mean-value k-point, away from Γ, VASP relaxed nine defect structures with PBEsol, and then, with r²SCAN, the best at each charge that the defect held. A relaxation stops, often at its first step in the second functional, once it is predicted to gain under 4 meV more in the first or 8 meV in the second, and that gain is counted. One that runs out of steps may have up to 50 meV left. The size correction (after Kumagai and Oba) uses a static permittivity taken as 10.6 to 19.3 by axis. In our DFT code's perturbation theory with r²SCAN a polar vibration is too near zero in frequency to fix the permittivity, and that vibration is taken as real and very soft. Of three sites it is on the one that is lowest at a charge of +2, by 0.66 and 1.82 eV in PBEsol. Its other charges were started only there, and on another site its levels may differ. Of the eleven sites that O has, only three were calculated.", "VASP then ran HSE06 on four of the defect's structures and on the perfect cell, with the atoms held. Those are the states that were stable in r²SCAN or might become so, and the hybrid hasn't tested any other charge. The valence-band top is the perfect cell's highest level, moved by r²SCAN's step from its k-point to the true top, and the gap of 4.4 eV is HSE06's by our DFT code. These values leave out spin–orbit coupling, which narrows the ground state's gap by 0.22 eV.", "As the Fermi level rises through the gap, the defect's charge goes from +2 to 0. (+2/0) lies 3.09 eV above the valence-band top and 1.27 eV below the conduction-band bottom. It takes more than one electron at once (negative U), and there the charge +1 lies 0.33 eV higher. No negative state was found to be stable in the gap.", "Counting from the valence-band top, the study from r²SCAN's energies, in the same gap, has (+2/0) at 3.05 eV.", "At a charge of +2, its 2 nearest B (at first 1.44 Å away) move by 0.3 to 0.5 Å outwards. At a charge of 0, its 2 nearest B (at first 1.44 Å away) move about 0.2 Å inwards.", "No run was made at a negative charge, since the search stops where PBEsol shows no level of the defect's own for more electrons, so such a state isn't ruled out."]}, "run_times": {"this_property": ["Our DFT code, r²SCAN single point (37 atoms, 24 k-points): 6 s on 16 vCPUs (AMD EPYC).", "Our DFT code, HSE06 single point with band energies (37 atoms, 18 k-points, bands at 3 k-points): 3.5 min on 16 vCPUs (AMD EPYC).", "Our DFT code, r²SCAN single point with band energies (37 atoms, 48 k-points, bands at 4 k-points): 16 s on 16 vCPUs (AMD EPYC).", "Our DFT code, r²SCAN DFPT Γ-point phonons, permittivity and Born charges with their ground state (37 atoms, 24 k-points, further k-points of its own for the field's response): 2.1 min on 16 vCPUs (Intel Xeon).", "pydefect, finite-size charge corrections, 14 runs: 2 to 8 s each on 4 vCPUs, summing to 40 s.", "Its runs, timed or not, include those on the perfect crystal, and the semilocal search for the defect's structures."]}}